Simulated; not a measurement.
{"formula": "CuSeO3", "space_group": "Pnma", "property": "magnetic ordering temperature, exchange couplings and magnons", "method": {"name": "r²SCAN fit to collinear orders' energies, with a classical Monte Carlo", "program": "The DFT code and UppASD 6.0.2", "known_error": "Our tests had too few crystals with such spins to give its error."}, "notes": ["The couplings are from the energies of collinear orders, with the relaxed crystal held. 20 runs were made, in cells of up to 40 atoms. The k-meshes have 24 to 48 points.", "This fit gave KCuF₃ five times its measured temperature, so with spins on Cu its temperatures may be far too high.", "The Curie–Weiss temperature is much rougher than an ordering temperature, and can have the wrong sign where couplings compete.", "A coupling's neighbours are the number of such pairs that an atom of its first site has, on average.", "With the same couplings, quantum spins S would have mean-field and Curie–Weiss temperatures (S + 1)/S times as large as these classical ones.", "The remaining notes are on the crystal's structure and ground state.", "A real form can lie above another if it is made at high pressure or temperature. DFT can also misrank two forms, as r²SCAN puts rutile above anatase, and hcp Co above bcc.", "r²SCAN binds monovalent Cu in oxides too weakly against divalent Cu and the metal, by about 0.1 eV for each Cu atom in our test against measurement. So it makes Cu₂O unstable against CuO and Cu, though the real one is stable.", "r²SCAN can choose the wrong magnetic order, or give one to a crystal that really has none."], "caution": "Some of these results are doubtful; see the notes after them.", "values": {"curie_temperature_K": 36, "mean_field_temperature_K": 45, "curie_weiss_temperature_K": 45, "model_keeps_the_order": true, "magnon_bandwidth_meV": 32, "spin_wave_stiffness_meV_Å2": 84, "exchange_stiffness_pJ_per_m": 0.57, "mean_spins_with_what_they_induce_μB": {"Cu": 1.0}, "chief_couplings": [{"pair": "Cu–Cu", "distance_Å": 3.62, "neighbours": 2, "J_meV": 1.61}, {"pair": "Cu–Cu", "distance_Å": 4.05, "neighbours": 4, "J_meV": 0.89}, {"pair": "Cu–Cu", "distance_Å": 5.43, "neighbours": 4, "J_meV": 0.96}, {"pair": "Cu–Cu", "distance_Å": 6.47, "neighbours": 4, "J_meV": 0.11}, {"pair": "Cu–Cu", "distance_Å": 7.07, "neighbours": 4, "J_meV": 0.12}]}, "measured": ["Measured: Curie temperature 26 K (perovskite).", "Measured: Curie temperature 29 K (perovskite)."], "structure": {"cell": {"a": 6.075, "b": 7.24, "c": 5.357}, "sites": [["Cu", "4a", 0, 0, 0], ["Se", "4c", 0.0455, 0.25, 0.4935], ["O", "4c", 0.0681, 0.25, 0.1663], ["O", "8d", 0.2057, 0.0685, 0.5843]], "relaxed_in": "r²SCAN", "starting_structure": "a calculated one from the Materials Project"}, "ground_state": {"method": "r²SCAN", "program": "dft", "energy_above_hull_meV_per_atom": 16, "magnetic_order": "ferromagnetic"}, "notes_on_the_results": {"notes": ["They are fitted to E = −Σ J e·e over pairs of unit vectors, so a positive J favours parallel spins. There are 9 couplings, out to 7.2 Å, which take in those of longer bonds. Of the couplings, 4 are too small to tell from none, and taken as none. The fit misses the energies by 0.14 meV per spin, where those energies span 8.2 meV per spin. With only 7 of the couplings it misses by 0.27, so the others may be standing in for something else, and the results are rough.", "All of one atom's couplings add up to: Cu +11.5 meV.", "In the model this order is stable against every small turn, so no spiral, canting or other order lies lower.", "The magnons are from linear spin-wave theory without anisotropy. Their stiffness is the geometric mean of three principal values that run from 66 to 100 meV Å².", "The remaining notes are on the crystal's structure and ground state.", "The crystal lies 16 meV per atom above another structure of this formula, one from the Materials Project in space group Pbca.", "Without a U, the gap in r²SCAN of a compound with moments on an open d shell can be several times too narrow."]}, "run_times": {"this_property": ["r²SCAN single point, 4 runs (20 atoms, 48 k-points, spin-polarised): 36 to 44 s each on 4 vCPUs (AMD EPYC), summing to 2.7 min.", "r²SCAN single point, 16 runs (40 atoms, 24 k-points, spin-polarised): 20 to 35 s each on 16 vCPUs (AMD EPYC), summing to 7.2 min.", "UppASD, classical Heisenberg Monte Carlo temperature scan with the model's ground state and spin waves (4 spins and 36 couplings per cell, supercells of some thousands of spins): 23 s on 16 vCPUs (AMD EPYC).", "Together these used 2.2 vCPU-hours."]}}